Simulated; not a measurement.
{"formula": "CaMg2SbAs", "space_group": "P3m1", "property": "phonon spectrum", "method": {"name": "harmonic phonons by finite displacements in r²SCAN+rVV10", "program": "The DFT code for the forces and phonopy 4.13 for the interpolation, with our own scripts for the force constants and sums", "known_error": "In our tests of r²SCAN on insulators without moments, the highest optical frequency at Γ, without any longitudinal shift, was typically 1.3% from the measured one (91 crystals) and the entropy at 298 K 1.2% (62), with nine in ten within about 6 and 4%, but one soft polar mode was 30% too low."}, "notes": ["The force constants are from frozen waves at 4 distinct wavevectors, on a superlattice that is at least 8 Å across.", "The LO–TO splitting is from Born charges and ε∞ found by perturbation theory with r²SCAN.", "The optical frequencies at Γ are without the shift of the longitudinal modes.", "On a superlattice under 10 Å across the displacements may be off by 5% or more, since it has few of the long waves on which they rest.", "The sums over the modes are given whether or not the crystal survives to each temperature, and leave out anharmonicity and thermal expansion.", "An instability between the calculated wavevectors could be missed, as could a weak one to a uniform strain.", "The Debye temperature is that of a Debye spectrum with the same mean frequency, and can lie far from the usual one, which rests on the sound waves.", "The dispersion's lines are in the reciprocal axes of the conventional cell, and run from Γ up to the wave that doubles the primitive cell. A point with * is interpolated, which is least sure for the lowest branches, and can make a real mode imaginary. At ζ = 0 the longitudinal modes have their shift for that direction. On a superlattice under 10 Å across, a low mode with * can be off by half or more, as one was in our test of HfVGe.", "The values leave out spin–orbit coupling.", "The remaining notes are on the crystal's structure and ground state.", "The gap in r²SCAN+rVV10 is typically 20 to 30% too narrow, by our tests.", "With spin–orbit coupling a gap in r²SCAN+rVV10 is usually too narrow, so it needn't be nearer the real one than the gap without."], "structure": {"cell": {"a": 4.494, "c": 7.31}, "sites": [["Ca", "1a", 0, 0, 0], ["Mg", "1b", "1/3", "2/3", 0.3447], ["Mg", "1c", "2/3", "1/3", 0.6075], ["Sb", "1b", "1/3", "2/3", 0.7442], ["As", "1c", "2/3", "1/3", 0.2387]], "relaxed_in": "r²SCAN+rVV10", "starting_structure": "a calculated one from the Open Quantum Materials Database"}, "values": {"has_imaginary_modes": false, "highest_frequency_cm-1": 316, "optical_frequencies_at_gamma_cm-1": [97, 97, 147, 149, 149, 172, 237, 237, 238, 265, 265, 271], "highest_longitudinal_frequency_at_gamma_cm-1": 286, "frequencies_at_zone_boundary_cm-1": {"A": [60, 60, 73, 73, 85, 123, 153, 153, 206, 237, 237, 250, 264, 264, 285], "M": [65, 94, 102, 111, 129, 148, 152, 159, 169, 206, 223, 226, 265, 285, 295], "L": [67, 73, 102, 117, 136, 142, 151, 159, 168, 211, 217, 225, 264, 281, 316]}, "dispersion_cm-1": {"(ζ, 0, 0)": {"ζ = 0": [0, 0, 0, 97, 97, 147, 149, 164, 172, 237, 238, 259, 265, 271, 286], "ζ = 1/8*": [29, 34, 54, 100, 104, 142, 147, 164, 172, 233, 235, 250, 265, 276, 288], "ζ = 1/4*": [50, 64, 94, 105, 121, 135, 145, 163, 170, 222, 230, 237, 265, 282, 291], "ζ = 3/8*": [62, 85, 103, 109, 130, 143, 146, 160, 169, 210, 225, 229, 265, 284, 294], "ζ = 1/2": [65, 94, 102, 111, 129, 148, 152, 159, 169, 206, 223, 226, 265, 285, 295]}, "(ζ, ζ, 0)": {"ζ = 0": [0, 0, 0, 97, 97, 147, 149, 164, 172, 237, 238, 259, 265, 271, 286], "ζ = 1/6*": [60, 72, 97, 111, 125, 132, 145, 161, 169, 218, 229, 235, 267, 283, 289], "ζ = 1/4*": [80, 89, 99, 123, 134, 141, 148, 154, 165, 208, 217, 240, 270, 282, 287], "ζ = 1/3*": [90, 92, 96, 132, 140, 142, 148, 151, 162, 205, 212, 244, 278, 278, 281], "ζ = 1/2": [65, 94, 102, 111, 129, 148, 152, 159, 169, 206, 223, 226, 265, 285, 295]}, "(0, 0, ζ)": {"ζ = 0": [0, 0, 0, 97, 97, 147, 149, 149, 219, 237, 237, 238, 265, 265, 286], "ζ = 1/8*": [18, 18, 27, 95, 95, 145, 150, 150, 216, 237, 237, 240, 265, 265, 286], "ζ = 1/4*": [35, 35, 53, 89, 89, 139, 151, 151, 211, 237, 237, 245, 265, 265, 285], "ζ = 3/8*": [50, 50, 75, 80, 80, 129, 152, 152, 208, 237, 237, 248, 264, 264, 285], "ζ = 1/2": [60, 60, 73, 73, 85, 123, 153, 153, 206, 237, 237, 250, 264, 264, 285]}}, "density_of_states": {"bin_width_cm-1": 20, "percent_of_modes": [0, 1, 2, 8, 9, 6, 10, 16, 7, 0, 8, 11, 1, 8, 10, 2]}, "mean_frequency_cm-1": 174, "mean_frequency_by_element_cm-1": {"Ca": 154, "Mg": 232, "Sb": 112, "As": 139}, "debye_temperature_of_the_mean_frequency_K": 333, "widest_gap_cm-1": 0, "zero_point_energy_meV_per_atom": 32.3, "vibrational_free_energy_meV_per_atom": {"50 K": 32, "100 K": 28, "200 K": 10, "298 K": -19, "600 K": -151, "1000 K": -385}, "vibrational_entropy_J_per_K_mol_atoms": {"50 K": 3.1, "100 K": 10.7, "200 K": 23.8, "298 K": 32.8, "600 K": 49.6, "1000 K": 62.2}, "isochoric_heat_capacity_J_per_K_mol_atoms": {"50 K": 6.8, "100 K": 15.3, "200 K": 21.6, "298 K": 23.3, "600 K": 24.5, "1000 K": 24.8}, "isochoric_specific_heat_at_298_K_J_per_g_K": 0.409, "mean_on_site_force_constant_N_per_m": {"Ca": 60, "Mg": 82, "Sb": 113, "As": 96}, "rms_displacement_along_one_axis_at_298_K_Å": {"Ca": 0.105, "Mg": 0.104, "Sb": 0.093, "As": 0.091}, "rms_displacement_along_one_axis_at_0_K_Å": {"Ca": 0.055, "Mg": 0.059, "Sb": 0.039, "As": 0.043}, "rms_displacement_by_axis_at_298_K_Å": {"Ca": {"c": 0.101, "perpendicular to c": 0.107}, "Mg": {"c": 0.104, "perpendicular to c": 0.103}, "Sb": {"c": 0.092, "perpendicular to c": 0.093}, "As": {"c": 0.092, "perpendicular to c": 0.09}}}, "ground_state": {"method": "r²SCAN+rVV10", "program": "dft", "energy_above_hull_meV_per_atom": 24, "magnetic_order": "none"}, "notes_on_the_results": {"notes": ["The zone's boundary is listed only where a wave doubles the cell. The softest mode there has 76% of its kinetic energy on Sb and 14% on Mg, and moves the atoms mostly perpendicular to c. Sb moves furthest.", "The spectrum has no gap wider than 6 cm⁻¹."]}, "run_times": {"this_property": ["r²SCAN+rVV10 single point, 11 runs (5 atoms, 288 k-points): 12 to 28 s each on 4 vCPUs (AMD EPYC), summing to 4.4 min.", "r²SCAN+rVV10 single point, 25 runs (10 atoms, 144 k-points): 11 to 16 s each on 16 vCPUs (AMD EPYC), summing to 5.7 min.", "r²SCAN DFPT permittivity and Born charges with their ground state (5 atoms, 144 k-points, 405-point k-mesh for the density and further k-points of its own for the field's response): 63 s on 4 vCPUs (AMD EPYC).", "phonopy, phonon spectrum and thermal properties from given force constants (5 atoms): 2 s on 4 vCPUs (AMD EPYC).", "phonopy, phonon density of states from given force constants (5 atoms): 2 s on 4 vCPUs (AMD EPYC).", "phonopy, phonon dispersion from given force constants (5 atoms): 1 s on 4 vCPUs (AMD EPYC).", "Together these used 1.9 vCPU-hours."]}}